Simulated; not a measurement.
{"formula": "SrAlF6", "space_group": "Fm-3m", "property": "magnetic ordering temperature, exchange couplings and magnons", "method": {"name": "r²SCAN linear response, with a classical Monte Carlo", "program": "The DFT code and UppASD 6.0.2"}, "notes": ["These values belong to the calculated collinear order, which may well not be the real one, and another order would have others.", "The spins are turned slightly, with all the electrons free to relax, and the energy is mapped on E = −Σ J e·e over pairs of unit vectors, so a positive J favours parallel spins.", "The Curie–Weiss temperature is much rougher than an ordering temperature, and can have the wrong sign where couplings compete.", "A coupling's neighbours are the number of such pairs that an atom of its first site has, on average.", "The remaining notes are on the crystal's structure and ground state.", "r²SCAN can give a metal moments that are too large, or that the real one lacks, and can choose the wrong order."], "caution": "Some of these results are doubtful; see the notes after them.", "structure": {"cell": {"a": 8.408}, "sites": [["Sr", "4a", 0, 0, 0], ["Al", "4b", 0.5, 0.5, 0.5], ["F", "24e", 0.2869, 0, 0]], "relaxed_in": "r²SCAN", "starting_structure": "a calculated one from the Alexandria database"}, "values": {"curie_temperature_K": 58, "mean_field_temperature_K": 145, "curie_weiss_temperature_K": 145, "model_keeps_the_order": true, "magnon_bandwidth_meV": 642, "spin_wave_stiffness_meV_Å2": 263, "exchange_stiffness_pJ_per_m": 0.71, "mean_spins_with_what_they_induce_μB": {"F": 0.17}, "chief_couplings": [{"pair": "F–F", "distance_Å": 2.53, "neighbours": 4, "J_meV": 5.1}, {"pair": "F–F", "distance_Å": 3.41, "neighbours": 4, "J_meV": 1.2}, {"pair": "F–F", "distance_Å": 3.58, "neighbours": 1, "J_meV": 13.0}, {"pair": "F–F", "distance_Å": 4.25, "neighbours": 4, "J_meV": 0.5}, {"pair": "F–F", "distance_Å": 5.17, "neighbours": 16, "J_meV": -0.39}, {"pair": "F–F", "distance_Å": 5.95, "neighbours": 8, "J_meV": 0.4}, {"pair": "F–F", "distance_Å": 5.95, "neighbours": 4, "J_meV": 0.17}]}, "ground_state": {"method": "r²SCAN", "program": "dft", "energy_above_hull_meV_per_atom": 168, "magnetic_order": "ferromagnetic", "kind_of_order_is_decided_in_this_method": false}, "notes_on_the_results": {"notes": ["No d or f shell in it has a moment of over 0.25 μB, so the model takes the atoms with the largest moments for its spins. Such moments needn't act as rigid spins, so its temperatures may be far off.", "An oxide or a halide without a gap is often a false metal, whose couplings can be far from the real crystal's.", "In this calculation it is a metal.", "All of one atom's couplings add up to: F +37.6 meV. The model fades them out between 12 and 24 Å, and each sum is of the faded ones, though the chief couplings are given whole.", "In the model this order is stable against every small turn, so no spiral, canting or other order lies lower.", "Moments this small change their size as they turn, which the model leaves out, so the temperatures may be wrong by a factor of two or more.", "The magnons are from linear spin-wave theory without anisotropy. The higher magnons would be broadened by the electrons' spin flips. The model holds these small moments at a fixed size, so its magnons may be far off.", "The response is on a k-mesh of 729 points, with a smearing of 0.1 eV.", "A metal's distant couplings converge slowly. In our test on 142 metals of up to 16 atoms, by the force theorem, a k-mesh 1.5 times as fine, with the couplings faded out by 36 Å, changed the mean-field temperature by a median 1%. It changed those stiffnesses and magnon speeds that we would give as values by a median 3%, and one in ten by over 14%, and it reversed the order's stability against small turns in 9 of the metals.", "The remaining notes are on the crystal's structure and ground state.", "The magnetic order is undecided, since the lowest states are too close to rank with confidence.", "The crystal's carriers and moments are those of holes in its anions' p bands. A functional without exact exchange spreads such holes too far, and so can a hybrid on the same symmetric structure. A real crystal would probably trap them, on single anions or in bonds between two, and not be a magnetic metal."]}, "run_times": {"this_property": ["r²SCAN single point (8 atoms, 5×5×5 k-mesh, spin-polarised, light settings): 6 s on 4 vCPUs (AMD EPYC).", "r²SCAN single point with exchange couplings (8 atoms, 9×9×9 k-mesh, spin-polarised): 5.0 min on 4 vCPUs (Intel Xeon).", "UppASD, classical Heisenberg Monte Carlo temperature scan with the model's ground state and spin waves (6 spins and 7,014 couplings per cell, supercells of some thousands of spins): 6.4 min on 2 vCPUs (AMD EPYC).", "Together these used 33 vCPU-minutes."]}}